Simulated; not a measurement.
{"formula": "FrHBrCl", "space_group": "Pm", "property": "refractive index and optical absorption", "method": {"name": "r²SCAN+rVV10 by independent particles, moved to HSE06's gap, without excitons, local fields, phonons or spin–orbit coupling", "program": "dft", "known_error": "In our tests on 54 crystals with direct gaps over 1.2 eV, it missed the refractive index measured below the gap by 3% on average, while Abbe numbers were about a quarter too high, and absorption near the edge was often only half the measured."}, "notes": ["The onsets rest on HSE06's gap, which is too narrow in such halides, and leave out excitons, which lower a real edge and so take back part of that error. In our tests on five, that gap lay from 1.5 eV under the measured edge of absorption to 0.3 above it.", "The remaining notes are on the crystal's structure and ground state.", "Nearly all the compounds of Fr from which the hull is built are copies of like elements' compounds, so a missing competing phase is likelier than usual.", "The gap of a halide in r²SCAN+rVV10 is typically 25 to 35% too narrow, by our tests.", "With spin–orbit coupling a gap in r²SCAN+rVV10 is usually too narrow, so it needn't be nearer the real one than the gap without."], "caution": "Some of these results are doubtful; see the notes after them.", "structure": {"cell": {"a": 5.609, "b": 4.811, "c": 5.618, "beta": 102.45}, "sites": [["Fr", "1a", 0, 0, 0], ["H", "1b", 0.2409, 0.5, 0.6788], ["Br", "1b", 0.4973, 0.5, 0.9606], ["Cl", "1b", 0.0226, 0.5, 0.496]], "relaxed_in": "r²SCAN+rVV10", "starting_structure": "a guess, made by putting other elements into another crystal's structure, with its cell estimated from like compounds, by learned potentials and a fit to DFT's volumes"}, "values": {"refractive_index_at_long_wavelengths": 1.61, "electronic_permittivity": 2.6, "refractive_index_at_589_nm": 1.63, "refractive_index_at_589_nm_by_polarisation": {"at 34° from c": 1.56, "along b": 1.58, "at 47° from a": 1.75}, "birefringence_at_long_wavelengths": 0.172, "birefringence_at_589_nm": 0.187, "abbe_number": 39, "onset_of_direct_absorption_at_1_per_μm_eV": 5.57, "onset_above_band_gap_eV": 0.06, "onset_of_direct_absorption_at_10_per_μm_eV": 6.56, "direct_absorption_at_589_nm_per_μm": 0, "efficiency_of_an_ideal_solar_cell_0.5_μm_thick_by_direct_absorption_percent": 0.0}, "ground_state": {"method": "r²SCAN+rVV10", "program": "dft", "energy_above_hull_meV_per_atom": 28, "magnetic_order": "none"}, "notes_on_the_results": {"notes": ["Every transition is moved up by 0.63 eV, which makes the least direct gap 5.51 eV, as in HSE06. That is also its band gap, to within 0.02 eV.", "The transition across r²SCAN+rVV10's least direct gap, at Γ, is allowed: its Kane energy 2|p|²/m is 2.58 eV, as a mean over polarisations. That is summed over the 2 transitions within about 0.03 eV of the lowest. Another strong transition lies only 0.08 eV higher, and isn't counted.", "Some polarisation reaches 1 per μm at 5.54 eV, and at 5.63 eV all of them do, a spread of 0.09 eV. The first polarisation lies along b and the last at 30° from c, 90° apart.", "Up to 13 eV, the mean ε₂, smoothed by 0.1 eV, has peaks of 2.9 at 7.3 eV and 3.5 at 9.8 eV.", "Spin–orbit coupling, which is left out, narrows the least direct gap by 0.19 eV, and may move the onsets by as much."]}, "run_times": {"this_property": ["HSE06 single point with band energies (4 atoms, 36 k-points, bands at 7 k-points): 13 s on 16 vCPUs (Intel Xeon).", "r²SCAN+rVV10 single point with independent-particle optics, 2 runs (4 atoms, 120 k-points): 31 s (1 k-point for the optics, 14 empty bands) and 4.4 min (26 empty bands, k·p interpolation between the k-points) on 4 vCPUs (Intel Xeon).", "Together these used 23 vCPU-minutes."]}}